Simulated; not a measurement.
{"formula": "La5Co2Ni", "space_group": "I4/mcm", "property": "magnetic ground state among collinear orders", "method": {"name": "r²SCAN", "program": "dft", "known_error": "On metals of V to Ni other than oxides and halides in our tests, it told rightly whether a magnet has a net moment or is an antiferromagnet in 82 of 96, made strong magnets' net moments 14% too large on average, and gave moments to 13 of 22 that have no magnetic order. Its competing phases and elements may have used any of our builds. Put on one zero, their energies agreed within 0.13 meV per atom in nine of ten, but about one magnetic run in fifty ended in another state."}, "notes": ["The moments are spins alone, and a site's is that within a sphere whose radius is about 0.4 of its atom's shortest bond.", "r²SCAN puts the magnetic metals Cr, Fe and Co too low in energy beside many of their compounds, so one that has been made can seem unstable, most of all where that element is among its competing phases.", "Plain r²SCAN's moments in the antiferromagnetic metals that we tested were about right where the measured ones are large, but 1 to 2 μB too high where those are about 2 μB or less. Plain r²SCAN also gives moments, small or large, to many metals that have no magnetic order."], "caution": "Some of these results are doubtful; see the notes after them.", "values": {"magnetic_order": "antiferromagnetic", "kind_of_order_is_decided_in_this_method": true, "net_moment_μB_per_formula_unit": 0.0, "site_moments_μB": {"Co": [1.44, -1.44]}, "list_of_orders": [{"order": "the ground state's order (spins opposed in none of the Co–Co pairs at 2.21 Å, all at 4.26 Å and all at 7.73 Å)", "energy_meV_per_magnetic_atom": -41}, {"order": "spins opposed in none of the Co–Co pairs at 2.21 Å, all at 4.26 Å and none at 7.73 Å", "energy_meV_per_magnetic_atom": -24}, {"order": "spins opposed in none of the Co–Co pairs at 2.21 Å, half at 4.26 Å and all at 7.73 Å", "energy_meV_per_magnetic_atom": -13.5}, {"order": "spins opposed in none of the Co–Co pairs at 2.21 Å, half at 4.26 Å and none at 7.73 Å", "energy_meV_per_magnetic_atom": -8.6}, {"order": "parallel spins", "energy_meV_per_magnetic_atom": 0}, {"order": "spins opposed in all of the Co–Co pairs at 2.21 Å, half at 4.26 Å and half at 7.73 Å (0.3 μB on Co)", "energy_meV_per_magnetic_atom": 84}]}, "structure": {"cell": {"a": 7.32, "c": 15.4}, "sites": [["La", "4c", 0, 0, 0], ["La", "16l", 0.1797, 0.6797, 0.1454], ["Co", "8h", 0.3932, 0.8932, 0], ["Ni", "4a", 0, 0, 0.25]], "relaxed_in": "r²SCAN", "starting_structure": "a guess, made by putting other elements into a known structure and scaling its cell"}, "ground_state": {"method": "r²SCAN", "program": "dft", "energy_above_hull_meV_per_atom": 117}, "notes_on_the_results": {"notes": ["By their coarse meshes of k-points, the list's energies can be several meV off.", "Spins are parallel out to 2.21 Å, and opposed in all of the Co–Co pairs at 4.22 Å and in none at 5.97 Å. The spins form alternating (111) layers, 1.2 Å apart.", "This is the lowest state found from ten collinear starts. The list's distances and energies, per Co, are from rougher runs with fewer k-points, on the structure relaxed from parallel spins. With the two compared states relaxed and with the full k-points, this state lies 48 meV per Co below parallel spins. The list leaves out further states, from +1.3 up."]}}